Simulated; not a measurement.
{"formula": "MgCdSe2", "space_group": "Pc", "property": "phonon spectrum", "method": {"name": "harmonic phonons by finite displacements in r²SCAN+rVV10", "program": "The DFT code for the forces and phonopy 4.13 for the interpolation, with our own scripts for the force constants and sums", "known_error": "In our tests of r²SCAN on insulators without moments, the highest optical frequency at Γ, without any longitudinal shift, was typically 1.3% from the measured one (91 crystals) and the entropy at 298 K 1.2% (62), with nine in ten within about 6 and 4%, but one soft polar mode was 30% too low."}, "notes": ["The force constants are from frozen waves at 8 distinct wavevectors, on a superlattice that is at least 8 Å across.", "The LO–TO splitting is from Born charges and ε∞ found by perturbation theory with r²SCAN.", "The optical frequencies at Γ are without the shift of the longitudinal modes.", "On a superlattice under 10 Å across the displacements may be off by 5% or more, since it has few of the long waves on which they rest.", "The sums over the modes are given whether or not the crystal survives to each temperature, and leave out anharmonicity and thermal expansion.", "An instability between the calculated wavevectors could be missed, as could a weak one to a uniform strain.", "The Debye temperature is that of a Debye spectrum with the same mean frequency, and can lie far from the usual one, which rests on the sound waves.", "The dispersion's lines are in the reciprocal axes of the conventional cell, and run from Γ up to the wave that doubles the primitive cell. A point with * is interpolated, which is least sure for the lowest branches, and can make a real mode imaginary. At ζ = 0 the longitudinal modes have their shift for that direction. On a superlattice under 10 Å across, a low mode with * can be off by half or more, as one was in our test of HfVGe.", "Wavevectors q are in the reciprocal axes of the conventional cell.", "The remaining notes are on the crystal's structure and ground state.", "The gap in r²SCAN+rVV10 is typically 20 to 30% too narrow, by our tests."], "caution": "The crystal's structure or ground state is in some doubt; see the notes after the results.", "structure": {"cell": {"a": 4.043, "b": 7.609, "c": 7.415, "beta": 114.36}, "sites": [["Mg", "2a", 0, 0.1234, 0], ["Cd", "2a", 0.3082, 0.4122, 0.5882], ["Se", "2a", 0.3244, 0.108, 0.7641], ["Se", "2a", 0.8997, 0.382, 0.2037]], "relaxed_in": "r²SCAN+rVV10", "starting_structure": "a calculated one from the Alexandria database"}, "values": {"has_imaginary_modes": false, "highest_frequency_cm-1": 329, "optical_frequencies_at_gamma_cm-1": [36, 42, 46, 55, 76, 83, 138, 139, 151, 151, 162, 172, 172, 174, 192, 224, 229, 277, 280, 299, 318], "highest_longitudinal_frequency_at_gamma_cm-1": 329, "frequencies_at_zone_boundary_cm-1": {"q = (0, 1/2, 0)": [25, 33, 38, 44, 50, 54, 66, 67, 98, 101, 140, 147, 159, 163, 172, 180, 183, 191, 226, 243, 285, 286, 299, 319], "q = (0, 0, 1/2)": [31, 31, 38, 38, 49, 49, 54, 54, 108, 108, 147, 147, 160, 160, 178, 178, 186, 186, 227, 227, 283, 283, 322, 322], "q = (0, 1/2, 1/2)": [34, 34, 47, 47, 51, 51, 63, 63, 116, 116, 138, 138, 151, 151, 178, 178, 188, 188, 231, 231, 283, 283, 312, 312], "q = (1/2, 0, 0)": [44, 44, 46, 46, 72, 75, 82, 90, 119, 133, 154, 156, 160, 172, 177, 178, 186, 187, 223, 234, 275, 281, 301, 306], "q = (1/2, 1/2, 0)": [44, 44, 48, 50, 60, 73, 84, 92, 118, 134, 156, 164, 166, 169, 171, 179, 182, 186, 225, 230, 276, 281, 302, 309], "q = (1/2, 1/2, 1/2)": [45, 45, 57, 57, 65, 65, 91, 91, 122, 122, 154, 154, 163, 163, 177, 177, 187, 187, 226, 226, 281, 281, 309, 309], "q = (1/2, 0, 1/2)": [48, 48, 56, 56, 66, 66, 93, 93, 123, 123, 147, 147, 164, 164, 180, 180, 187, 187, 227, 227, 280, 280, 306, 306]}, "dispersion_cm-1": {"(ζ, 0, 0)": {"ζ = 0": [0, 0, 0, 36, 42, 46, 55, 76, 83, 139, 143, 151, 155, 162, 172, 173, 186, 192, 229, 230, 280, 280, 318, 326], "ζ = 1/8*": [19, 19, 38, 42, 51, 62, 69, 72, 78, 132, 145, 155, 157, 159, 174, 174, 186, 191, 227, 230, 280, 281, 314, 324], "ζ = 1/4*": [31, 34, 47, 58, 60, 66, 78, 92, 97, 121, 150, 156, 157, 164, 176, 178, 186, 186, 225, 230, 278, 285, 304, 318], "ζ = 3/8*": [35, 38, 49, 59, 65, 69, 86, 95, 118, 121, 155, 155, 159, 170, 177, 179, 184, 186, 223, 232, 277, 283, 300, 310], "ζ = 1/2": [44, 44, 46, 46, 72, 75, 82, 90, 119, 133, 154, 156, 160, 172, 177, 178, 186, 187, 223, 234, 275, 281, 301, 306]}, "(0, ζ, 0)": {"ζ = 0": [0, 0, 0, 36, 43, 46, 57, 76, 83, 138, 139, 151, 151, 164, 172, 174, 185, 194, 224, 243, 277, 298, 299, 324], "ζ = 1/8*": [9, 11, 20, 38, 43, 47, 57, 72, 86, 130, 143, 149, 155, 163, 172, 175, 186, 192, 224, 243, 278, 297, 300, 323], "ζ = 1/4*": [17, 22, 33, 43, 46, 50, 59, 66, 91, 119, 143, 147, 159, 162, 170, 177, 188, 189, 225, 243, 279, 294, 300, 321], "ζ = 3/8*": [22, 32, 35, 44, 51, 55, 60, 64, 95, 108, 141, 147, 159, 164, 171, 179, 185, 190, 226, 243, 282, 290, 300, 320], "ζ = 1/2": [25, 33, 38, 44, 50, 54, 66, 67, 98, 101, 140, 147, 159, 163, 172, 180, 183, 191, 226, 243, 285, 286, 299, 319]}, "(0, 0, ζ)": {"ζ = 0": [0, 0, 0, 36, 42, 46, 55, 76, 84, 138, 139, 151, 151, 162, 172, 172, 191, 192, 224, 229, 280, 286, 318, 328], "ζ = 1/8*": [9, 12, 27, 37, 42, 46, 54, 73, 81, 138, 140, 152, 153, 160, 172, 173, 191, 192, 224, 229, 280, 285, 318, 327], "ζ = 1/4*": [18, 23, 37, 40, 46, 52, 53, 65, 76, 135, 143, 152, 157, 158, 173, 174, 189, 191, 225, 228, 281, 285, 319, 326], "ζ = 3/8*": [26, 31, 37, 39, 48, 51, 57, 57, 88, 125, 145, 150, 158, 160, 176, 176, 186, 188, 226, 228, 282, 284, 321, 324], "ζ = 1/2": [31, 31, 38, 38, 49, 49, 54, 54, 108, 108, 147, 147, 160, 160, 178, 178, 186, 186, 227, 227, 283, 283, 322, 322]}}, "density_of_states": {"bin_width_cm-1": 20, "percent_of_modes": [1, 7, 13, 8, 6, 4, 3, 11, 14, 9, 0, 8, 0, 2, 7, 8, 0]}, "mean_frequency_cm-1": 153, "mean_frequency_by_element_cm-1": {"Mg": 237, "Cd": 98, "Se": 138}, "debye_temperature_of_the_mean_frequency_K": 293, "widest_gap_cm-1": 32, "branch_groups": [{"branches": 18, "range_cm-1": [0, 194], "kinetic_energy_percent": {"Se": 60, "Cd": 33}}, {"branches": 2, "range_cm-1": [223, 243], "kinetic_energy_percent": {"Mg": 68, "Se": 30}}, {"branches": 4, "range_cm-1": [275, 329], "kinetic_energy_percent": {"Mg": 82, "Se": 17}}], "zero_point_energy_meV_per_atom": 28.4, "vibrational_free_energy_meV_per_atom": {"50 K": 27, "100 K": 21, "200 K": -3, "298 K": -37, "600 K": -187, "1000 K": -445}, "vibrational_entropy_J_per_K_mol_atoms": {"50 K": 6.6, "100 K": 15.6, "200 K": 29.3, "298 K": 38.4, "600 K": 55.4, "1000 K": 68.0}, "isochoric_heat_capacity_J_per_K_mol_atoms": {"50 K": 9.4, "100 K": 16.7, "200 K": 22.1, "298 K": 23.5, "600 K": 24.6, "1000 K": 24.8}, "isochoric_specific_heat_at_298_K_J_per_g_K": 0.32, "mean_on_site_force_constant_N_per_m": {"Mg": 90, "Cd": 87, "Se": 110}, "rms_displacement_along_one_axis_at_298_K_Å": {"Mg": 0.142, "Cd": 0.149, "Se": 0.132}, "rms_displacement_along_one_axis_at_0_K_Å": {"Mg": 0.063, "Cd": 0.048, "Se": 0.047}, "rms_displacement_by_axis_at_298_K_Å": {"Mg": {"a": 0.142, "b": 0.147, "c": 0.136}, "Cd": {"a": 0.146, "b": 0.159, "c": 0.145}, "Se": {"a": 0.131, "b": 0.139, "c": 0.128}}}, "ground_state": {"method": "r²SCAN+rVV10", "program": "dft", "energy_above_hull_meV_per_atom": 67, "magnetic_order": "none"}, "notes_on_the_results": {"notes": ["The zone's boundary is listed only where a wave doubles the cell. The softest mode there has 59% of its kinetic energy on Cd and 40% on Se, and moves the atoms mostly along a.", "The remaining notes are on the crystal's structure and ground state.", "Another structure of this formula, one built by analogy in space group P-4m2, lies 53 meV per atom below the crystal."]}, "run_times": {"this_property": ["r²SCAN+rVV10 single point (8 atoms, 128 k-points): 53 s on 4 vCPUs (Intel Xeon).", "r²SCAN+rVV10 single point, 108 runs: from 6 s (8 atoms, 128 k-points) to 39 s (16 atoms, 64 k-points) on 16 vCPUs, summing to 34 min.", "r²SCAN DFPT permittivity and Born charges with their ground state (8 atoms, 72 k-points, further k-points of its own for the field's response): 46 s on 16 vCPUs (Intel Xeon).", "phonopy, phonon spectrum and thermal properties from given force constants (8 atoms): 4 s on 4 vCPUs (AMD EPYC).", "phonopy, phonon density of states from given force constants (8 atoms): 3 s on 4 vCPUs (AMD EPYC).", "phonopy, phonon dispersion from given force constants (8 atoms): 1 s on 4 vCPUs (AMD EPYC).", "Together these used 9.3 vCPU-hours."]}}